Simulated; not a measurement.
{"formula": "CuGaSeS", "space_group": "I2_12_12_1", "property": "point defect", "of": {"defect": "Cu on Ga's site"}, "method": {"name": "HSE06 supercell at one k-point, with the atoms held where r²SCAN left them after a search in PBEsol, and corrected for its size", "program": "VASP 6.6.1, with our DFT code for the band gap and the permittivities, and pydefect 0.10.1 for the correction", "known_error": "This sort of defect wasn't checked systematically, but donors' levels deeper than 0.1 eV were 0.3 eV from measured ones on average, and anion vacancies' 0.5 eV."}, "notes": ["Charges from +2 to −4 were calculated, in a supercell of 48 atoms whose images lie 10.2 Å apart. There, at one mean-value k-point, away from Γ, VASP relaxed 23 defect structures with PBEsol, and then, with r²SCAN, the best at each charge that the defect held. A relaxation stops, often at its first step in the second functional, once it is predicted to gain under 4 meV more in the first or 8 meV in the second, and that gain is counted. One that runs out of steps may have up to 50 meV left. The size correction (after Kumagai and Oba) uses a static permittivity of 10.4 to 11.2 by axis.", "VASP then ran HSE06 on four of the defect's structures and on the perfect cell, with the atoms held. Those are the states that were stable in r²SCAN or might become so, with any other spin that lay lowest in PBEsol but that neither of the two could hold, and the hybrid hasn't tested any other charge. The valence-band top is the perfect cell's highest level, moved by r²SCAN's step from its k-point to the true top, and the gap of 1.7 eV is HSE06's by our DFT code.", "Where Cu has a partly filled d or f shell, its levels are less sure, since its structures and spins come from semilocal functionals, and a hybrid too can misplace such a shell.", "Each charge's spin was chosen at a k-point that splits degenerate levels, and in PBEsol unless another came close there, so a higher one may be the true one. Only the nearest neighbours are listed, so longer bonds may be left out.", "The remaining notes are on the crystal's structure and ground state.", "r²SCAN puts Cu's and Ag's filled d levels too high, so such a compound's gap is typically 0.6 to 1.1 eV too narrow, and can close."], "caution": "Some of these results are doubtful; see the notes after them.", "values": {"host_band_gap_eV": 1.74, "stable_charges": [0, -1, -2], "transition_levels": [{"charges": "0/-1", "above_valence_band_eV": null, "below_conduction_band_eV": null}, {"charges": "-1/-2", "above_valence_band_eV": 0.94, "below_conduction_band_eV": 0.8}]}, "structure": {"cell": {"a": 5.437, "b": 5.477, "c": 10.821}, "sites": [["Cu", "4c", 0, 0.25, 0.1101], ["Ga", "4c", 0, 0.25, 0.6216], ["Se", "4a", 0.7593, 0, 0.25], ["S", "4b", 0.25, 0.9949, 0]], "relaxed_in": "r²SCAN", "starting_structure": "a calculated one from the Materials Project"}, "ground_state": {"method": "r²SCAN", "program": "our DFT code", "energy_above_hull_meV_per_atom": 8, "magnetic_order": "none"}, "notes_on_the_results": {"notes": ["A carrier is widely spread in the hybrid. In so small a cell its exchange with itself and the size correction then make its level too deep, so that isn't settled. In our tests such acceptors came out 0.15 to 0.35 eV deeper than measured.", "A charge of +1 isn't counted, since its last carriers are probably the band's own, which only so small a cell holds near the defect.", "As the Fermi level rises through the gap, the defect's charge seems to go from +1 to 0, then −1, then −2. (+1/0) isn't settled, and came out 0.01 eV above the valence-band top and 1.74 eV below the conduction-band bottom. (0/−1) isn't settled, and came out 0.41 eV above the valence-band top and 1.34 eV below the conduction-band bottom. (−1/−2) lies 0.94 eV above the valence-band top and 0.80 eV below the conduction-band bottom.", "Counting from the valence-band top, the study from r²SCAN's energies, in the same gap, has (0/−2) at 0.75 eV. Not all of that study's levels are settled.", "At a charge of −2, it has 2 S at 2.27 Å and 2 Se at 2.42 Å, where Ga had 2 S at 2.32 Å and 2 Se at 2.41 Å. At a charge of −1, with one unpaired electron and 38% of the atoms' spin on one Cu and one Se, it has 2 S at 2.25 to 2.28 Å and 2 Se at 2.42 Å, where Ga had 2 S at 2.32 Å and 2 Se at 2.41 Å. At a charge of 0, with two unpaired electrons and 33% of the atoms' spin on one Cu and two Se, it has 2 S at 2.28 Å and 2 Se at 2.40 Å, where Ga had 2 S at 2.32 Å and 2 Se at 2.41 Å. At a charge of +1, with one unpaired electron and 44% of the atoms' spin on one Cu and two Se, it has 2 S at 2.27 Å and 2 Se at 2.40 Å, where Ga had 2 S at 2.32 Å and 2 Se at 2.41 Å.", "At a charge of +1 and 0 a carrier has a wide orbital, which in so small a cell gains up to 0.14 eV too much by exchange with itself, so it may be bound that much less."]}, "run_times": {"this_property": ["Our DFT code, r²SCAN single point (8 atoms, 72 k-points): 7 s on 4 vCPUs (Intel Xeon 6975P-C).", "Our DFT code, HSE06 single point with band energies (8 atoms, 5×5×5 k-mesh, bands at 1 k-point): 80 s on 16 vCPUs (AMD EPYC).", "Our DFT code, r²SCAN single point with band energies (8 atoms, 128 k-points, bands at 4 k-points): 19 s on 4 vCPUs (AMD EPYC).", "Our DFT code, r²SCAN DFPT Γ-point phonons, permittivity and Born charges with their ground state (8 atoms, 128 k-points, 10×10×10 k-mesh for the density and further k-points of its own for the field's response): 81 s on 16 vCPUs (AMD EPYC).", "pydefect, finite-size charge corrections, 28 runs: 2 to 3 s each on 4 vCPUs, summing to 67 s.", "Its runs, timed or not, include those on the perfect crystal, and the semilocal search for the defect's structures."]}}